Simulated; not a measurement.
{"formula": "SrCl2·6H2O", "space_group": "P321", "property": "infrared spectrum", "method": {"name": "r²SCAN+rVV10, from the harmonic vibrations at Γ and the Born charges, with the response to a field in r²SCAN", "program": "dft", "known_error": "In our tests of r²SCAN on 200 measured infrared and Raman lines of 41 crystals, half of the frequencies were within 1.6% and nine in ten within 7%, soft ones worst, but no intensity was compared with a measurement."}, "notes": ["By symmetry, the optical modes are 9A1, seen in Raman spectra alone; 11A2, seen in infrared spectra alone; and 20E, seen in both Raman and infrared spectra.", "Only a few kinds of bond are examined in naming a mode's motion, so it may also stretch others.", "The lines are at their harmonic, transverse frequencies. Stability away from Γ wasn't calculated. Intensities are areas, averaged over directions and for a mole of the formula as it's written. A relative one has the largest as 100, and is null where symmetry forbids the line. Brackets give the direction of the field that is absorbed. Only the main shares of the kinetic energy are given.", "Harmonic stretches of bonds to H lie several per cent above the real ones.", "The remaining notes are on the crystal's structure and ground state.", "The gap in r²SCAN+rVV10 is typically 20 to 30% too narrow, by our tests."], "values": {"infrared_active_lines": 31, "strongest_line_cm-1": 3516, "its_intensity_km_per_mol": 5107, "total_intensity_km_per_mol": 16218, "highest_polar_longitudinal_frequency_cm-1": 3679, "lines": [{"frequency_cm-1": 75, "symmetry": "A2 (∥ c)", "relative_intensity": 1, "raman_active": false, "kinetic_energy": "Cl 55%, Sr 28%, O 15%"}, {"frequency_cm-1": 97, "symmetry": "A1", "relative_intensity": null, "raman_active": true, "kinetic_energy": "Cl 99%"}, {"frequency_cm-1": 98, "symmetry": "E (⊥ c)", "relative_intensity": 2, "raman_active": true, "kinetic_energy": "O 49%, Cl 30%, Sr 17%"}, {"frequency_cm-1": 111, "symmetry": "A2 (∥ c)", "relative_intensity": 1, "raman_active": false, "kinetic_energy": "O 86%", "motion": "shifts H₂O groups"}, {"frequency_cm-1": 120, "symmetry": "E (⊥ c)", "relative_intensity": 0, "raman_active": true, "kinetic_energy": "Cl 48%, O 46%"}, {"frequency_cm-1": 125, "symmetry": "E (⊥ c)", "relative_intensity": 1, "raman_active": true, "kinetic_energy": "Cl 37%, O 34%, Sr 25%"}, {"frequency_cm-1": 178, "symmetry": "A2 (∥ c)", "relative_intensity": 0, "raman_active": false, "kinetic_energy": "O 70%", "motion": "shifts H₂O groups"}, {"frequency_cm-1": 180, "symmetry": "E (⊥ c)", "relative_intensity": 0, "raman_active": true, "kinetic_energy": "O 89%", "motion": "shifts H₂O groups"}, {"frequency_cm-1": 201, "symmetry": "E (⊥ c)", "relative_intensity": 3, "raman_active": true, "kinetic_energy": "O 74%, Cl 16%", "motion": "shifts H₂O groups"}, {"frequency_cm-1": 204, "symmetry": "A2 (∥ c)", "relative_intensity": 0, "raman_active": false, "kinetic_energy": "O 66%, Sr 26%", "motion": "shifts H₂O groups"}, {"frequency_cm-1": 232, "symmetry": "E (⊥ c)", "relative_intensity": 0, "raman_active": true, "kinetic_energy": "O 66%, Cl 19%", "motion": "shifts H₂O groups"}, {"frequency_cm-1": 241, "symmetry": "A2 (∥ c)", "relative_intensity": 2, "raman_active": false, "kinetic_energy": "O 84%", "motion": "shifts H₂O groups"}, {"frequency_cm-1": 249, "symmetry": "A1", "relative_intensity": null, "raman_active": true, "kinetic_energy": "O 88%", "motion": "shifts H₂O groups"}, {"frequency_cm-1": 253, "symmetry": "E (⊥ c)", "relative_intensity": 1, "raman_active": true, "kinetic_energy": "O 72%, Cl 16%", "motion": "shifts H₂O groups"}, {"frequency_cm-1": 272, "symmetry": "A1", "relative_intensity": null, "raman_active": true, "kinetic_energy": "O 89%", "motion": "shifts H₂O groups"}, {"frequency_cm-1": 289, "symmetry": "E (⊥ c)", "relative_intensity": 0, "raman_active": true, "kinetic_energy": "O 70%, Sr 17%", "motion": "shifts H₂O groups"}, {"frequency_cm-1": 393, "symmetry": "E (⊥ c)", "relative_intensity": 3, "raman_active": true, "kinetic_energy": "H 96%", "motion": "turns H₂O groups"}, {"frequency_cm-1": 433, "symmetry": "A2 (∥ c)", "relative_intensity": 29, "raman_active": false, "kinetic_energy": "H 93%", "motion": "turns H₂O groups"}, {"frequency_cm-1": 437, "symmetry": "E (⊥ c)", "relative_intensity": 1, "raman_active": true, "kinetic_energy": "H 96%", "motion": "turns H₂O groups"}, {"frequency_cm-1": 447, "symmetry": "A2 (∥ c)", "relative_intensity": 4, "raman_active": false, "kinetic_energy": "H 90%", "motion": "turns H₂O groups"}, {"frequency_cm-1": 470, "symmetry": "A1", "relative_intensity": null, "raman_active": true, "kinetic_energy": "H 99%", "motion": "turns H₂O groups"}, {"frequency_cm-1": 533, "symmetry": "E (⊥ c)", "relative_intensity": 0, "raman_active": true, "kinetic_energy": "H 91%", "motion": "turns H₂O groups"}, {"frequency_cm-1": 545, "symmetry": "A2 (∥ c)", "relative_intensity": 2, "raman_active": false, "kinetic_energy": "H 94%", "motion": "turns H₂O groups"}, {"frequency_cm-1": 548, "symmetry": "E (⊥ c)", "relative_intensity": 9, "raman_active": true, "kinetic_energy": "H 93%", "motion": "turns H₂O groups"}, {"frequency_cm-1": 670, "symmetry": "E (⊥ c)", "relative_intensity": 5, "raman_active": true, "kinetic_energy": "H 99%", "motion": "turns H₂O groups"}, {"frequency_cm-1": 675, "symmetry": "A1", "relative_intensity": null, "raman_active": true, "kinetic_energy": "H 100%", "motion": "turns H₂O groups"}, {"frequency_cm-1": 694, "symmetry": "E (⊥ c)", "relative_intensity": 0, "raman_active": true, "kinetic_energy": "H 95%", "motion": "turns H₂O groups"}, {"frequency_cm-1": 704, "symmetry": "A2 (∥ c)", "relative_intensity": 5, "raman_active": false, "kinetic_energy": "H 95%", "motion": "turns H₂O groups"}, {"frequency_cm-1": 1610, "symmetry": "A1", "relative_intensity": null, "raman_active": true, "kinetic_energy": "H 93%", "motion": "bends H₂O groups"}, {"frequency_cm-1": 1622, "symmetry": "E (⊥ c)", "relative_intensity": 9, "raman_active": true, "kinetic_energy": "H 93%", "motion": "bends H₂O groups"}, {"frequency_cm-1": 1646, "symmetry": "A1", "relative_intensity": null, "raman_active": true, "kinetic_energy": "H 93%", "motion": "bends H₂O groups"}, {"frequency_cm-1": 1648, "symmetry": "E (⊥ c)", "relative_intensity": 0, "raman_active": true, "kinetic_energy": "H 93%", "motion": "bends H₂O groups"}, {"frequency_cm-1": 3492, "symmetry": "E (⊥ c)", "relative_intensity": 40, "raman_active": true, "kinetic_energy": "H 96%", "motion": "stretches O–H symmetrically"}, {"frequency_cm-1": 3503, "symmetry": "A1", "relative_intensity": null, "raman_active": true, "kinetic_energy": "H 96%", "motion": "stretches O–H symmetrically"}, {"frequency_cm-1": 3516, "symmetry": "E (⊥ c)", "relative_intensity": 100, "raman_active": true, "kinetic_energy": "H 93%", "motion": "stretches O–H antisymmetrically"}, {"frequency_cm-1": 3537, "symmetry": "A2 (∥ c)", "relative_intensity": 12, "raman_active": false, "kinetic_energy": "H 92%", "motion": "stretches O–H antisymmetrically"}, {"frequency_cm-1": 3544, "symmetry": "E (⊥ c)", "relative_intensity": 11, "raman_active": true, "kinetic_energy": "H 96%", "motion": "stretches O–H symmetrically"}, {"frequency_cm-1": 3577, "symmetry": "A1", "relative_intensity": null, "raman_active": true, "kinetic_energy": "H 96%", "motion": "stretches O–H symmetrically"}, {"frequency_cm-1": 3592, "symmetry": "E (⊥ c)", "relative_intensity": 58, "raman_active": true, "kinetic_energy": "H 92%", "motion": "stretches O–H antisymmetrically"}, {"frequency_cm-1": 3666, "symmetry": "A2 (∥ c)", "relative_intensity": 17, "raman_active": false, "kinetic_energy": "H 93%", "motion": "stretches O–H antisymmetrically"}]}, "structure": {"cell": {"a": 7.886, "c": 4.013}, "sites": [["Sr", "1a", 0, 0, 0], ["O", "3e", 0.3245, 0, 0], ["O", "3f", 0.7768, 0, 0.5], ["H", "6g", 0.0981, 0.4472, 0.0998], ["H", "6g", 0.1129, 0.7576, 0.5185], ["Cl", "2d", "1/3", "2/3", 0.4273]], "relaxed_in": "r²SCAN+rVV10", "starting_structure": "a measured one from the Crystallography Open Database"}, "ground_state": {"method": "r²SCAN+rVV10", "program": "dft", "energy_above_hull_meV_per_atom": 0, "magnetic_order": "none"}, "notes_on_the_results": {"notes": ["The Born charges, as means over directions and each element's atoms, are 2.44 for Sr, −1.10 for O, 0.54 for H and −1.20 for Cl. A line's dipole needn't follow from the mean Born charges, since their principal values run from 0.19 to 1.04 for H."]}, "run_times": {"this_property": ["r²SCAN+rVV10 finite-difference Γ-point phonons with their ground state (21 atoms, 45 k-points): 60 s on 16 vCPUs (AMD EPYC).", "r²SCAN DFPT permittivity and Born charges with their ground state (21 atoms, 45 k-points, further k-points of its own for the field's response): 10 s on 16 vCPUs (AMD EPYC).", "Together these used 19 vCPU-minutes."]}}